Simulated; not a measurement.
{"formula": "MoO3", "space_group": "Pna2_1", "property": "point defect", "of": {"defect": "F on O's site", "site": ["O", "4a", 0.1987, 0.2867, 0.4594]}, "method": {"name": "r²SCAN supercell at one k-point, searched from several starting structures in PBEsol, corrected for its size, and set against HSE06's band edges", "program": "VASP 6.6.1, with our DFT code for the band edges and the permittivity, and pydefect 0.10.1 for the correction", "known_error": "Twenty donors' levels were 0.15 eV from measured ones on average, but the seven deeper than 0.1 eV were 0.4 off and the worst 1.4; formation energies were 0.5 eV off for Schottky and Frenkel pairs, nearly all in halides, and a like calculation of neutral oxygen vacancies was 0.8 eV off."}, "notes": ["Charges from +1 to −1 were calculated, in a supercell of 64 atoms whose images lie 10.6 Å apart. There, at one mean-value k-point, away from Γ, VASP relaxed nine defect structures with PBEsol, and then, with r²SCAN, the best at each charge that the defect held. A relaxation stops, often at its first step in the second functional, once it is predicted to gain under 4 meV more in the first or 8 meV in the second, and that gain is counted. One that runs out of steps may have up to 50 meV left. The size correction (after Kumagai and Oba) uses a static permittivity of 10 to 125 by axis. Of three sites it is on the one that is lowest at a charge of +1, by 0.00 and 0.11 eV in PBEsol. Its other charges were started only there, and on another site its levels may differ.", "Only the nearest neighbours are listed, so longer bonds may be left out. In such a compound of Mo, HSE06's gap may be too wide as well as too narrow, and the levels' depths err with it. The edges' error also passes into the formation energies of charged states, and of those with a shallow or localised carrier.", "The remaining notes are on the crystal's structure and ground state.", "The gap in r²SCAN is typically 20 to 30% too narrow, by our tests."], "caution": "Some of these results are doubtful; see the notes after them.", "values": {"host_band_gap_eV": 3.08, "stable_charges": [1, 0], "further_charges_may_be_stable": true, "transition_levels": [{"charges": "+1/0", "above_valence_band_eV": null, "below_conduction_band_eV": null}], "formation_energy_with_fermi_level_at_valence_band_top_eV": {"+1": -2.44, "0": null}, "formation_energy_with_fermi_level_in_mid_gap_eV": -0.9, "growth_for_these_energies": {"favours_the_defect": "most", "chemical_potentials_from_elements_at_0_K_eV": {"F": -2.54, "O": -1.23}, "in_equilibrium_with": ["solid Mo₉O₂₆ from the Materials Project", "solid MoO₂F₂ from Alexandria"]}, "unpaired_electrons": {"+1": 0, "0": 1}}, "structure": {"cell": {"a": 5.587, "b": 5.423, "c": 7.164}, "sites": [["Mo", "4a", 0.0834, 0.006, 0], ["O", "4a", 0.0083, 0.9309, 0.2479], ["O", "4a", 0.1987, 0.2867, 0.4594], ["O", "4a", 0.2512, 0.7711, 0.5362]], "relaxed_in": "r²SCAN", "starting_structure": "a calculated one from the Alexandria database"}, "ground_state": {"method": "r²SCAN", "program": "our DFT code", "energy_above_hull_meV_per_atom": 0, "magnetic_order": "none"}, "notes_on_the_results": {"notes": ["Aligned by the mean electrostatic potential, HSE06's valence-band top lies 0.65 eV below r²SCAN's, and its conduction-band bottom 0.24 eV above r²SCAN's, whose gap is 2.19 eV with the supercell's settings. Unless it is said below, a deep level stays put while those edges move, so its depth changes by that edge's shift.", "It isn't known whether the defect can turn negative.", "At a charge of +1, it has 2 Mo at 1.97 to 2.32 Å, where O had 2 Mo at 1.73 to 2.26 Å. At a charge of 0 the defect has the localised electron. 41% of its orbital is on one Mo, with 23% in all on two more Mo nearby. The first Mo's 5 bonds to O, of 1.70 to 2.22 Å, change by between −0.01 and +0.06 Å, and its bond to F, of 1.97 Å, lengthens by 0.03 Å.", "The following capture's numbers are only for information, and aren't settled, since the energy of one of its two charges isn't. At a charge of 0 the defect can capture a hole from the valence-band top, which frees 2.53 eV. The atoms then move, by 1.2 amu^½ Å in mass-weighted distance, and give 0.57 eV to phonons, so the emission peaks at 1.96 eV. Of that relaxation, 0.33 eV is the correction for the cell's size, mostly for the ions' polarisation beyond it. The motion and its forces are only those within the cell. By the forces that set off that motion, the phonons' mean energy is 93 meV, and so the Huang–Rhys factor is 6.1. That makes the band 0.54 eV wide at half its height in the cold, and 0.56 eV at 300 K. The two states' parabolas cross 1.7 eV up, which is the classical barrier to capture without light. Any error in HSE06's gap passes into these energies.", "At a charge of −1 the extra electrons spread widely from each of the search's usual starting structures that settled in PBEsol, whose conduction band lies too low. So three distorted starting structures were relaxed again at a k-point where that band lies 0.55 eV higher. None gave a settled structure with those electrons localised in the gap. A DX centre isn't ruled out.", "At a charge of 0 the electron is loosely trapped. In our tests such ones came out up to 1.1 eV deeper than in HSE06, so that charge's energy and levels aren't settled.", "These numbers aren't settled, and are only for information. With the Fermi level at the valence-band top, the formation energy came out at 0.09 eV at a charge of 0. A localised carrier's energy is from an orbital of the distorted cell without it, and moves with its band edge from r²SCAN to HSE06. Counted from the valence-band top, the runs put the level (+1/0) at 2.53 eV.", "F₂ and O₂ are taken as no richer than at 1000 K and 1 bar, and all else is at 0 K. With the Fermi level less than 2.44 eV above the valence-band top its energy is below zero, so it would form until it had pushed the Fermi level back."]}, "run_times": {"this_property": ["Our DFT code, r²SCAN single point (16 atoms, 48 k-points): 8 s on 4 vCPUs (AMD EPYC).", "Our DFT code, HSE06 single point with band energies (16 atoms, 54 k-points, bands at 3 k-points): 83 s on 16 vCPUs (AMD EPYC).", "Our DFT code, r²SCAN single point with band energies (16 atoms, 96 k-points, bands at 4 k-points): 16 s on 4 vCPUs (AMD EPYC).", "Our DFT code, r²SCAN DFPT Γ-point phonons, permittivity and Born charges with their ground state (16 atoms, 72 k-points, further k-points of its own for the field's response): 51 s on 16 vCPUs (AMD EPYC).", "Our DFT code, r²SCAN DFPT Γ-point phonons with their ground state (16 atoms, 280 k-points): 91 s on 16 vCPUs (AMD EPYC).", "pydefect, finite-size charge corrections, 12 runs: 2 to 3 s each on 4 vCPUs (AMD EPYC), summing to 32 s.", "Its runs, timed or not, include those on the perfect crystal, and any on an element, but not those behind its hull of competing phases."]}}